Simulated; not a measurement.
{"formula": "YVO4", "space_group": "I4_1/amd", "property": "the optical frequencies, with the atoms that move in each", "method": {"name": "lattice dynamics at Γ, starting from the crystal as relaxed in B3LYP", "program": "our DFT code", "run_in": "B3LYP", "as_run": ["Our DFT code calculated the vibrations at Γ by perturbation theory in B3LYP, for the relaxed crystal. The force constants come from a coarser k-mesh than usual, and are corrected by the change that r²SCAN shows between the two."], "in_general": "The harmonic frequencies at the zone centre of the primitive cell are calculated in the ground state's own method and magnetic order, for a metal or an insulator. They leave out the longitudinal shift, anharmonicity and the rest of the zone, so they can't show that a crystal is stable. Against 15 or more crystals' measurements, r²SCAN's and HSE06's highest frequency was typically 2 or 3% off, more if soft. Our DFT code gives the force constants, or VASP the forces on displaced atoms, from which our own scripts take them. The scripts impose the crystal's symmetry and the acoustic sum rule, and find the modes."}, "notes": ["Our DFT code calculated the vibrations at Γ by perturbation theory in B3LYP, for the relaxed crystal. The force constants come from a coarser k-mesh than usual, and are corrected by the change that r²SCAN shows between the two."], "structure": {"origin_choice": 2, "cell": {"a": 7.176, "c": 6.322}, "sites": [["Y", "4a", 0, 0.75, 0.125], ["V", "4b", 0, 0.25, 0.375], ["O", "16h", 0, 0.067, 0.2027]], "relaxed_in": "B3LYP", "starting_structure": "a measured one from the Crystallography Open Database"}, "values": {"lowest_optical_vibration_at_Γ_in_cm⁻¹": 113, "highest_vibration_at_Γ_without_the_longitudinal_shift_in_cm⁻¹": 914}, "notes_on_the_results": {"notes": ["Optical vibrations at Γ in cm⁻¹, each with the element that has the largest share of its kinetic energy: 113 (100% O), 136 (×2, 60% Y), 154 (89% Y), 165 (×2, 80% O), 189 (100% O), 193 (×2, 44% Y), 218 (52% Y), 242 (×2, 49% O), 250 (×2, 87% O), 258 (51% O), 276 (100% O), 320 (×2, 83% O), 361 (100% O), 380 (100% O), 398 (×2, 86% O), 450 (67% O), 456 (100% O), 490 (80% O), 780 (×2, 66% O), 808 (60% O), 815 (66% O), 838 (×2, 69% O), 897 (100% O), 914 (100% O). In a polar crystal these are the transverse frequencies.", "Each element's frequency in cm⁻¹, if one of its atoms moved in every primitive cell, all in step, with the other atoms held, as a root mean square over sites and directions: Y 176, V 515 and O 497. The root mean square of all the frequencies at Γ, with the three acoustic ones as zero, is 462 cm⁻¹."]}, "run_times": {"this_calculation": ["Our DFT code, B3LYP DFPT Γ-point phonons with their ground state (12 atoms, 45 k-points): 6.2 min on 16 vCPUs (AMD EPYC).", "Our DFT code, r²SCAN DFPT Γ-point phonons with their ground state, 2 runs (12 atoms): 36 s (45 k-points) and 42 s (4×4×4 k-mesh) on 16 vCPUs (AMD EPYC).", "Together these used 2.0 vCPU-hours."]}}